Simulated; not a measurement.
{"property": "core-level binding energies and their shifts (XPS)", "surface": "bare Ru(0001)", "species": "What this step leaves on the surface.", "step": "Further dissociation, on bare Ru(0001): first Ti(NMe₂)₄ dissociates at its bond to NMe₂; and in this step the fragment gives NMe₂ to the face", "equation": "Ti(NMe₂)₃* → Ti(NMe₂)₂* + NMe₂*", "notation": "A star marks what is bound to the surface. NMe₂ is dimethylamido.", "molecules": ["Ti(NMe₂)₄, tetrakis(dimethylamido)titanium (TDMAT)"], "structure_from": "r²SCAN+rVV10 in our DFT code relaxed it, after a search with a learned potential. In that functional the step's energy is +0.28 eV, where a negative one is downhill. That doesn't show that the step occurs, and the product may have lower forms.", "series": ["Core levels after a step on several surfaces: first Ti(NMe₂)₄ dissociates at its bond to NMe₂; and in this step the fragment gives NMe₂ to the face, changing the surface", "Core levels after a step on bare Ru(0001): first TiL₄ dissociates at its bond to L; and in this step the fragment gives L to the face, changing the ligand L", "Core levels after a step on bare Ru(0001): Ti(NMe₂)₄ loses one NMe₂ after another, the first as it arrives from the gas, changing the number of ligands already lost"], "slab": "The slab was cut from the bulk crystal, with 4 atomic layers. The lowest 2 are held at the bulk's places. Here its cell has 64 Ru, Ti, 8 C, 4 N and 24 H in all, on 1.01 nm², which makes 0.99 of the added species per nm².", "definition": "A binding energy is the energy that takes one electron out of that atom's core shell, with the other electrons relaxed and the nuclei held, as in the main line of an X-ray photoelectron spectrum (XPS). It counts from the Fermi level. For a shift from a gas, the clean face's work function is added. A shift is this line less the other, so that a positive one is a higher binding energy. Its initial-state part is the change in the depth of the shell's Kohn–Sham level without a hole, and its final-state part is the rest, which is negative where the hole is better screened. Satellites, multiplets and vibrations are left out.", "method": "Plane-wave PAW DFT in VASP 6.6.1, in r²SCAN, RPBE and PBEsol, all on that one structure, with a cutoff of 450 eV, real-space projectors, Gaussian smearing of 0.15 eV, a shifted 3×3 mesh, and the Coulomb kernel cut off across the vacuum. The PAW files are Ru, Ti_sv, C, N_GW and H. Each energy is the difference of two self-consistent total energies, with and without the hole (ΔSCF). The hole is spherical and has no spin, and the rest of the core is frozen. The runs have no spin. The electron goes to the Fermi level. Our own classical correction, for a charge and its mirror image with the calculated dipole, takes out the repulsion of the hole's periodic images. Charges are Bader's, from critic2, and count the hole's own. They're only a rough guide to a shift, since a hole makes its atom's basin swell, and the border between two atoms of one element moves easily. So a species' gain of Bader electrons overstates what the hole draws from the slab, most of all where its atom is bonded to the surface. A bond here is a distance within about 0.4 Å of the sum of two covalent radii.", "scale": "The calculation gives only differences, so each functional is made to match one measured line of each element, which no shift depends on: Ti 2p3/2 at 453.8 eV from the Fermi level in titanium (as given by the X-Ray Data Booklet); N 1s at 405.52 eV in NH3 gas (as given by Jana and Herbert, 2023); C 1s at 290.84 eV in CH4 gas (as given by Wang and Chong, 2025); Ru 3d5/2 at 280 eV from the Fermi level in ruthenium (as given by the X-Ray Data Booklet).", "known_errors": "Our lab check was on faces of metals, clean and with atoms or small molecules. r²SCAN missed 19 measured shifts of the substrate's own top atoms by 0.07 eV on average, or 20% of their mean size (RPBE by 0.06 eV and PBEsol by 0.06 eV), and by 0.1 at most, and had the right sign in 15 of the 15 of 0.2 eV or more. It missed 34 binding energies by 0.20 eV on average, or 0.05% (RPBE by 0.26 eV and PBEsol by 0.27 eV), and by 0.7 at most. In a change of those from one species or surface to another it missed by 0.29 eV, or 23% of the changes' mean size. That met our own marks. It had no case like this one, with such a species on this sort of substrate, so these values' errors may be larger. A transition metal's own line in a compound is less sure: r²SCAN missed 6 measured shifts of Ti, Cr, Fe and Co between gases by 0.45 eV on average, or 18% (HSE06 by 0.30 eV). The scale of Ti is set in a metallic crystal, and carries over to other materials less well. On such scales r²SCAN's binding energies of gases were off from measurements by -0.1 to +0.1 eV for Sn, -1.2 to -0.3 eV for Ti, -1.1 to -0.3 eV for Cr, +0.3 to +0.4 eV for Fe and +0.2 to +0.9 eV for Co (at most 0.3%), and no other element was tested. A distance between such a line and another element's has that error too, and shifts between like compounds should be surer. On the molecules by which we chose the PAW files, r²SCAN's shifts differed on average from those of all-electron PySCF, whose whole core relaxes, by 0.09 eV for Ti (3%; 3 molecules; 0.10 eV in the final-state part alone), 0.04 eV for N (1%; 8 molecules; 0.02 eV in the final-state part alone), 0.05 eV for C (1%; 10 molecules; 0.03 eV in the final-state part alone) and 0.34 eV for Ru (5%; 3 molecules; 0.07 eV in the final-state part alone). In tests on Al, Cu or Ru, a line moved by 0.02 eV on average and 0.07 at most with the holes twice as far apart, at the same coverage (6 holes, in PBEsol); by 0.01 eV on average and 0.02 at most with a finer k-mesh (6 holes, in PBEsol); by 0.04 eV on average and 0.14 at most with a cutoff of 600 eV and exact projectors (6 holes, in r²SCAN). At the top of a tall species the holes' distance moved one by 0.11 eV. No thicker slab of a metal was tested. No shift of a surface species from a free molecule was checked against measurements, and such a one also has the error of the face's vacuum level. The lines are for this coverage, and include the field of the species in the other cells. In three PBEsol tests outside metals, a quarter of the coverage moved a line by 0.14 to 0.37 eV, or 14 to 27% of the species' change to the vacuum level. A line also depends on its structure: bonds 0.02 Å shorter moved one molecule's Hf 4f by 0.22 eV.", "substrate": {"about": "Its own lines are of a hole in a supercell of 96 atoms of the bulk crystal, at the slab's calculated lattice. The scales' crystals have lattices of their own, so even a pure metal's line can differ a little from the one that sets its scale.", "binding_energy_eV": {"Ru 3d5/2": {"r²SCAN": 279.99, "RPBE": 280.0, "PBEsol": 279.99}}, "clean_face's_work_function_eV": {"r²SCAN": 5.05, "RPBE": 4.87, "PBEsol": 5.17}, "work_function_with_the_species_in_r²SCAN_eV": 3.2}, "lines": [{"line": "Ti 2p3/2", "atom": "Ti1", "which_is": "Ti in C4H12N2Ti, bonded to 2 N, and to 4 Ru of the surface", "atoms_like_it_with_itself": 1, "bond_lengths_ang": {"N": [1.94, 2.04], "surface Ru": [2.4, 2.51, 2.78, 3.33]}, "height_over_the_clean_face's_outermost_heavy_atom_ang": 2.0, "doubt": "So cases with and without spin compare poorly.", "binding_energy_eV": {"RPBE": 454.22, "PBEsol": 454.2}, "shifts": [{"from": "free Ti(NMe2)4's Ti bonded to 4 N", "eV": {"RPBE": -1.31, "PBEsol": -0.94}, "initial-state_part_in_r²SCAN_eV": 1.6, "final-state_part_in_r²SCAN_eV": -2.87}], "in_r²SCAN": {"bader_charge_without_and_with_the_hole_e": [1.58, 1.21], "species'_gain_of_bader_electrons_with_the_hole": 1.22, "correction_for_the_hole's_images_already_included_eV": 0.0}}, {"line": "N 1s", "atom": "N2", "which_is": "N in C2H6N, bonded to 2 C, and to 2 Ru of the surface", "atoms_like_it_with_itself": 2, "bond_lengths_ang": {"C": [1.46, 1.46], "surface Ru": [2.12, 2.15]}, "height_over_the_clean_face's_outermost_heavy_atom_ang": 1.8, "binding_energy_eV": {"r²SCAN": 398.49, "RPBE": 398.55, "PBEsol": 398.72}, "shifts": [{"from": "free Ti(NMe2)4's N bonded to 2 C and Ti", "eV": {"r²SCAN": 0.7, "RPBE": 0.65, "PBEsol": 0.9}, "initial-state_part_in_r²SCAN_eV": 3.2, "final-state_part_in_r²SCAN_eV": -2.5}], "in_r²SCAN": {"bader_charge_without_and_with_the_hole_e": [-1.08, -1.13], "species'_gain_of_bader_electrons_with_the_hole": 0.74, "correction_for_the_hole's_images_already_included_eV": 0.0}}, {"line": "C 1s", "atom": "C3", "which_is": "C in C2H6N, bonded to 3 H and N", "atoms_like_it_with_itself": 4, "bond_lengths_ang": {"H": [1.1, 1.1, 1.1], "N": [1.46]}, "height_over_the_clean_face's_outermost_heavy_atom_ang": 2.7, "binding_energy_eV": {"r²SCAN": 285.37, "RPBE": 285.34, "PBEsol": 285.3}, "shifts": [{"from": "free Ti(NMe2)4's C bonded to 3 H and N (the mean of 8 such atoms, at 290.83 eV in r²SCAN, which lie from 290.77 to 290.88)", "eV": {"r²SCAN": -0.41, "RPBE": -0.55, "PBEsol": -0.33}, "initial-state_part_in_r²SCAN_eV": 2.01, "final-state_part_in_r²SCAN_eV": -2.42}], "in_r²SCAN": {"bader_charge_without_and_with_the_hole_e": [0.37, -0.77], "species'_gain_of_bader_electrons_with_the_hole": 0.64, "range_of_the_like_atoms'_initial-state_shifts_from_this_one_eV": [-0.01, 0.21], "correction_for_the_hole's_images_already_included_eV": -0.01}}, {"line": "N 1s", "atom": "N4", "which_is": "N in C4H12N2Ti, bonded to 2 C and Ti, and to Ru of the surface", "atoms_like_it_with_itself": 1, "bond_lengths_ang": {"C": [1.46, 1.46], "Ti": [2.04], "surface Ru": [2.17]}, "height_over_the_clean_face's_outermost_heavy_atom_ang": 2.3, "binding_energy_eV": {"r²SCAN": 398.34, "RPBE": 398.37, "PBEsol": 398.51}, "shifts": [{"from": "free Ti(NMe2)4's N bonded to 2 C and Ti", "eV": {"r²SCAN": 0.56, "RPBE": 0.47, "PBEsol": 0.69}, "initial-state_part_in_r²SCAN_eV": 2.71, "final-state_part_in_r²SCAN_eV": -2.15}], "in_r²SCAN": {"bader_charge_without_and_with_the_hole_e": [-1.19, -1.18], "species'_gain_of_bader_electrons_with_the_hole": 0.73, "correction_for_the_hole's_images_already_included_eV": -0.01}}, {"line": "N 1s", "atom": "N5", "which_is": "N in C4H12N2Ti, bonded to 2 C and Ti", "atoms_like_it_with_itself": 1, "bond_lengths_ang": {"C": [1.44, 1.44], "Ti": [1.94]}, "height_over_the_clean_face's_outermost_heavy_atom_ang": 3.8, "doubt": "With a hole in every cell the work function is under 2 eV, so the species probably draws too many electrons. In one such test, putting the holes twice as far apart cut those by 30%, and the line by 0.11 eV.", "binding_energy_eV": {"r²SCAN": 397.73, "RPBE": 397.74, "PBEsol": 397.88}, "shifts": [{"from": "free Ti(NMe2)4's N bonded to 2 C and Ti", "eV": {"r²SCAN": -0.05, "RPBE": -0.16, "PBEsol": 0.05}, "initial-state_part_in_r²SCAN_eV": 1.7, "final-state_part_in_r²SCAN_eV": -1.75}], "in_r²SCAN": {"bader_charge_without_and_with_the_hole_e": [-1.26, -1.2], "species'_gain_of_bader_electrons_with_the_hole": 0.8, "correction_for_the_hole's_images_already_included_eV": -0.08}}, {"line": "C 1s", "atom": "C6", "which_is": "C in C4H12N2Ti, bonded to 3 H and N", "atoms_like_it_with_itself": 4, "bond_lengths_ang": {"H": [1.1, 1.1, 1.1], "N": [1.46]}, "height_over_the_clean_face's_outermost_heavy_atom_ang": 2.9, "binding_energy_eV": {"r²SCAN": 285.4, "RPBE": 285.35, "PBEsol": 285.28}, "shifts": [{"from": "free Ti(NMe2)4's C bonded to 3 H and N (the mean of 8 such atoms, at 290.83 eV in r²SCAN, which lie from 290.77 to 290.88)", "eV": {"r²SCAN": -0.38, "RPBE": -0.53, "PBEsol": -0.34}, "initial-state_part_in_r²SCAN_eV": 1.89, "final-state_part_in_r²SCAN_eV": -2.27}], "in_r²SCAN": {"bader_charge_without_and_with_the_hole_e": [0.3, -0.8], "species'_gain_of_bader_electrons_with_the_hole": 0.63, "range_of_the_like_atoms'_initial-state_shifts_from_this_one_eV": [-0.21, 0.02], "correction_for_the_hole's_images_already_included_eV": -0.02}}, {"line": "Ru 3d5/2", "atom": "Ru7", "which_is": "surface Ru bonded to 9 Ru, and to N and Ti of the species", "atoms_like_it_with_itself": 2, "bond_lengths_ang": {"Ru": "2.60 to 2.76", "species N": [2.15], "species Ti": [3.33]}, "height_over_the_clean_face's_outermost_heavy_atom_ang": 0.1, "binding_energy_eV": {"r²SCAN": 279.8, "RPBE": 279.81, "PBEsol": 279.83}, "shifts": [{"from": "the substrate's own line", "eV": {"r²SCAN": -0.19, "RPBE": -0.19, "PBEsol": -0.17}, "initial-state_part_in_r²SCAN_eV": -0.14, "final-state_part_in_r²SCAN_eV": -0.05}], "in_r²SCAN": {"bader_charge_without_and_with_the_hole_e": [0.11, -0.18], "correction_for_the_hole's_images_already_included_eV": 0.0}}, {"line": "Ru 3d5/2", "atom": "Ru8", "which_is": "surface Ru bonded to 9 Ru, and to Ti of the species", "atoms_like_it_with_itself": 2, "bond_lengths_ang": {"Ru": "2.59 to 2.85", "species Ti": [2.51]}, "height_over_the_clean_face's_outermost_heavy_atom_ang": 0.0, "binding_energy_eV": {"r²SCAN": 279.57, "RPBE": 279.58, "PBEsol": 279.59}, "shifts": [{"from": "the substrate's own line", "eV": {"r²SCAN": -0.42, "RPBE": -0.41, "PBEsol": -0.41}, "initial-state_part_in_r²SCAN_eV": -0.43, "final-state_part_in_r²SCAN_eV": 0.01}], "in_r²SCAN": {"bader_charge_without_and_with_the_hole_e": [-0.35, -0.59], "correction_for_the_hole's_images_already_included_eV": 0.0}}, {"line": "Ru 3d5/2", "atom": "Ru9", "which_is": "surface Ru bonded to 9 Ru, and to N of the species", "atoms_like_it_with_itself": 3, "bond_lengths_ang": {"Ru": "2.62 to 2.75", "species N": [2.14]}, "height_over_the_clean_face's_outermost_heavy_atom_ang": 0.1, "binding_energy_eV": {"r²SCAN": 279.84, "RPBE": 279.84, "PBEsol": 279.85}, "shifts": [{"from": "the substrate's own line", "eV": {"r²SCAN": -0.16, "RPBE": -0.16, "PBEsol": -0.14}, "initial-state_part_in_r²SCAN_eV": -0.13, "final-state_part_in_r²SCAN_eV": -0.03}], "in_r²SCAN": {"bader_charge_without_and_with_the_hole_e": [0.12, -0.17], "correction_for_the_hole's_images_already_included_eV": 0.0}}], "agreement_of_the_functionals": {"shifts_whose_sign_they_agree_on": 8, "shifts_whose_sign_they_disagree_on": 0, "other_shifts_within_0.1_eV_of_zero_in_one_or_more": 1, "their_mean_span": "0.17 eV, or 37% of the shifts' mean size"}, "clean_face's_top_atoms'_binding_energies_in_r²SCAN_eV": ["Ru bonded to 9 Ru, 0.0 Å deep: 279.65", "Ru bonded to 12 Ru, 2.0 Å deep: 280.16"], "structure": {"about": "In Å, with z along the outward normal. The atoms with lines are numbered, and the rest of the species and the slab's nearest atoms follow.", "cell_ang": [[10.788, 0.0, 0.0], [-5.394, 9.343, 0.0], [0.0, 0.0, 22.0]], "atoms": ["Ti1 0.00 0.00 0.00", "N2 2.98 2.67 -0.21", "C3 3.97 -3.90 0.69", "N4 -1.79 -0.94 0.27", "N5 0.80 0.11 1.77", "C6 -2.86 -0.18 0.92", "Ru7 2.32 1.48 -1.88", "Ru8 -0.42 1.50 -1.96", "Ru9 3.61 -5.56 -1.91", "N 2.95 -4.43 -0.21", "C 1.90 -5.01 0.63", "H 4.80 -3.41 0.15", "H 3.54 -3.15 1.37", "H 4.41 -4.71 1.29", "H 1.47 -4.24 1.28", "H 2.30 -5.83 1.24", "H 1.05 -5.43 0.05", "C 1.90 -0.68 2.25", "C 0.14 0.84 2.82", "H 2.64 -0.07 2.80", "H 1.57 -1.47 2.95", "H 2.41 -1.16 1.41", "H -0.69 1.44 2.42", "H 0.83 1.54 3.33", "H -0.27 0.18 3.60", "C 3.99 2.09 0.67", "C 1.98 3.30 0.65", "H 4.82 1.61 0.12", "H 3.55 1.32 1.31", "H 4.44 2.87 1.30", "H 1.15 3.75 0.08", "H 1.53 2.55 1.31", "H 2.44 4.10 1.24", "C -1.71 -2.26 0.90", "H -0.84 -2.82 0.53", "H -1.61 -2.15 1.99", "H -2.61 -2.85 0.68", "H -2.88 0.85 0.55", "H -3.84 -0.63 0.71", "H -2.71 -0.17 2.01", "Ru 0.93 -5.59 -2.02", "Ru 0.92 3.77 -2.03", "Ru 3.61 3.73 -1.94", "Ru 2.32 -3.27 -1.91", "Ru 5.01 1.38 -2.01", "Ru -1.80 -0.93 -1.90", "Ru 5.02 -3.20 -2.02", "Ru 1.02 -0.96 -1.95", "Ru -1.75 2.20 -4.08", "Ru 0.95 2.18 -4.05", "Ru -0.40 -3.25 -2.01", "Ru 2.31 -4.80 -4.05", "Ru -0.39 -0.13 -4.03", "Ru 4.97 -4.81 -4.04", "Ru -3.09 1.43 -2.01", "Ru 3.64 2.21 -4.06", "Ru 2.29 -0.12 -4.06", "Ru 3.64 -0.90 -2.00", "Ru -3.09 -3.24 -2.01", "Ru 6.33 -0.91 -2.00"]}, "run_times": ["the ground state of a slab in VASP, in PBEsol and then RPBE and then r²SCAN (101 atoms): 1,251 s on 16 vCPUs (Intel Xeon).", "a core hole of a slab in VASP, in PBEsol and then RPBE and then r²SCAN, 9 runs (101 atoms): 1,339 to 3,046 s each on 16 vCPUs (AMD EPYC, Intel Xeon)."]}